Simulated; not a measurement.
{"series": "GaN with n Lu on cation sites, in a cell of 48 formula units, as a film at -3% strain", "what_changes": "the number n", "about": "These values are gathered from the members' own records, and the series may have further members that aren't given here. A pair of members is compared in the methods that have both. The methods disagree on it if two put it in opposite orders, each by more than any stated margin, and it's otherwise too close to tell if one is within that margin. Signs are counted likewise. A percentage is null where the mean size is within the margin. Agreement between methods doesn't show that they're right.", "quantities": [{"quantity": "the wurtzite phase's gap, in eV", "methods_and_checks": ["DFT, from structures that the learned potential PET-MAD proposed. Each semilocal functional has its own relaxations, and any other method is a single point on those of r²SCAN+rVV10. A film is a bulk cell, strained from its own composition's stress-free wurtzite phase. The gap counts a defect's level. The nearest checks against measurements follow. The HSE06 gap, against AlScN, AlBN, AlYN and ZnMgO films: 12% off on 13 values (mark 10%); the changes are 39% off; 7 of 8 go the right way. This missed our marks."], "members": [{"member": "n = 0 (Ga48N48)", "r²SCAN+rVV10": 2.44, "r²SCAN": 2.45, "PBEsol": 1.95, "LDA": 2.18, "HSE06": 3.37, "G₀W₀@r²SCAN": 3.74}, {"member": "n = 4 (Ga44Lu4N48)", "r²SCAN+rVV10": 2.5, "r²SCAN": 2.51, "PBEsol": 2.03, "LDA": 2.26, "HSE06": 3.39}, {"member": "n = 8 (Ga40Lu8N48)", "r²SCAN+rVV10": 2.58, "r²SCAN": 2.58, "PBEsol": 2.11, "LDA": 2.33, "HSE06": 3.44}, {"member": "n = 16 (Ga32Lu16N48)", "r²SCAN+rVV10": 2.58, "r²SCAN": 2.59, "PBEsol": 2.14, "LDA": 2.33, "HSE06": 3.4}], "agreement": {"margin": 0.03, "all methods": {"on_each_member's_sign": {"agree": 4, "disagree": 0}, "on_each_pair's_order": {"agree": 2, "disagree": 0, "too_close_to_tell": 4}}, "r²SCAN against r²SCAN+rVV10": {"on_each_member's_sign": {"agree": 4, "disagree": 0}, "on_each_pair's_order": {"agree": 5, "disagree": 0, "too_close_to_tell": 1}, "mean_difference": 0.0075, "mean_absolute_difference_as_percent_of_the_mean_size": 0.3, "mean_absolute_difference_in_changes_between_members_as_percent_of_their_mean_size": 6.0}, "PBEsol against r²SCAN+rVV10": {"on_each_member's_sign": {"agree": 4, "disagree": 0}, "on_each_pair's_order": {"agree": 5, "disagree": 0, "too_close_to_tell": 1}, "mean_difference": -0.468, "mean_absolute_difference_as_percent_of_the_mean_size": 18.5, "mean_absolute_difference_in_changes_between_members_as_percent_of_their_mean_size": 30.0}, "LDA against r²SCAN+rVV10": {"on_each_member's_sign": {"agree": 4, "disagree": 0}, "on_each_pair's_order": {"agree": 5, "disagree": 0, "too_close_to_tell": 1}, "mean_difference": -0.25, "mean_absolute_difference_as_percent_of_the_mean_size": 9.9, "mean_absolute_difference_in_changes_between_members_as_percent_of_their_mean_size": 12.0}, "HSE06 against r²SCAN+rVV10": {"on_each_member's_sign": {"agree": 4, "disagree": 0}, "on_each_pair's_order": {"agree": 2, "disagree": 0, "too_close_to_tell": 4}, "mean_difference": 0.875, "mean_absolute_difference_as_percent_of_the_mean_size": 34.7, "mean_absolute_difference_in_changes_between_members_as_percent_of_their_mean_size": 72.0}}}, {"quantity": "the barrier to uniform reversal by the layered hexagonal structure, in meV per formula unit", "methods_and_checks": ["DFT, from structures that the learned potential PET-MAD proposed. Each semilocal functional has its own relaxations, and any other method is a single point on those of r²SCAN+rVV10. A film is a bulk cell, strained from its own composition's stress-free wurtzite phase. A barrier is its top over the starting state, so it leaves out the larger climb from any lower structure on the way. Barriers have no measured values. The nearest checks against measurements follow, for r²SCAN+rVV10. The steepest slope of a uniform reversal's energy against its polarisation, in stress-free cells, against alloy films' coercive fields: 4.0 times as large on 9 values (mark 50%). This missed our marks. In clamped AlScN it's 6 times. Films switch by nuclei and moving walls. That slope's relative changes, against those of coercive fields: the changes are 39% off; 12 of 14 go the right way. This met our marks."], "members": [{"member": "n = 0 (Ga48N48)", "note": "Its own record lists a doubt. The single point of the top of the route by the layered hexagonal structure gave no value in RPA.", "r²SCAN+rVV10": 720.8, "r²SCAN": 693.8, "PBEsol": 677.0, "LDA": 717.5, "HSE06": 696.8}, {"member": "n = 4 (Ga44Lu4N48)", "r²SCAN+rVV10": 639.3, "r²SCAN": 611.9, "PBEsol": 601.4, "LDA": 639.3, "HSE06": 612.5}, {"member": "n = 8 (Ga40Lu8N48)", "r²SCAN+rVV10": 578.9, "r²SCAN": 555.7, "PBEsol": 545.5, "LDA": 578.8, "HSE06": 556.9}, {"member": "n = 16 (Ga32Lu16N48)", "r²SCAN+rVV10": 483.5, "r²SCAN": 466.5, "PBEsol": 457.6, "LDA": 484.0, "HSE06": 474.4}], "agreement": {"margin": 2.0, "all methods": {"on_each_member's_sign": {"agree": 4, "disagree": 0}, "on_each_pair's_order": {"agree": 6, "disagree": 0}}, "r²SCAN against r²SCAN+rVV10": {"on_each_member's_sign": {"agree": 4, "disagree": 0}, "on_each_pair's_order": {"agree": 6, "disagree": 0}, "mean_difference": -23.6, "mean_absolute_difference_as_percent_of_the_mean_size": 3.9, "mean_absolute_difference_in_changes_between_members_as_percent_of_their_mean_size": 4.5}, "PBEsol against r²SCAN+rVV10": {"on_each_member's_sign": {"agree": 4, "disagree": 0}, "on_each_pair's_order": {"agree": 6, "disagree": 0}, "mean_difference": -35.2, "mean_absolute_difference_as_percent_of_the_mean_size": 5.8, "mean_absolute_difference_in_changes_between_members_as_percent_of_their_mean_size": 7.5}, "LDA against r²SCAN+rVV10": {"on_each_member's_sign": {"agree": 4, "disagree": 0}, "on_each_pair's_order": {"agree": 6, "disagree": 0}, "mean_difference": -0.725, "mean_absolute_difference_as_percent_of_the_mean_size": 0.2, "mean_absolute_difference_in_changes_between_members_as_percent_of_their_mean_size": 1.5}, "HSE06 against r²SCAN+rVV10": {"on_each_member's_sign": {"agree": 4, "disagree": 0}, "on_each_pair's_order": {"agree": 6, "disagree": 0}, "mean_difference": -20.5, "mean_absolute_difference_as_percent_of_the_mean_size": 3.4, "mean_absolute_difference_in_changes_between_members_as_percent_of_their_mean_size": 7.1}}}, {"quantity": "the barrier on the lowest free path found, in meV per formula unit", "methods_and_checks": ["DFT, from structures that the learned potential PET-MAD proposed. Each semilocal functional has its own relaxations, and any other method is a single point on those of r²SCAN+rVV10. A film is a bulk cell, strained from its own composition's stress-free wurtzite phase. A barrier is its top over the starting state, so it leaves out the larger climb from any lower structure on the way. On a free path the rows of atoms needn't reverse in step, so its barrier depends on the cell's size. The main method is r²SCAN+rVV10. The other methods have only the saddle that is highest in the main one. Barriers have no measured values. The nearest checks against measurements follow, for r²SCAN+rVV10. The steepest slope of a uniform reversal's energy against its polarisation, in stress-free cells, against alloy films' coercive fields: 4.0 times as large on 9 values (mark 50%). This missed our marks. In clamped AlScN it's 6 times. Films switch by nuclei and moving walls. That slope's relative changes, against those of coercive fields: the changes are 39% off; 12 of 14 go the right way. This met our marks."], "members": [{"member": "n = 0 (Ga48N48)", "r²SCAN+rVV10": 148.2, "r²SCAN": 140.0, "PBEsol": 139.1, "LDA": 149.0, "HSE06": 137.2}, {"member": "n = 4 (Ga44Lu4N48)", "r²SCAN+rVV10": 117.9, "r²SCAN": 110.2, "PBEsol": 110.4, "LDA": 119.2, "HSE06": 105.7}, {"member": "n = 8 (Ga40Lu8N48)", "r²SCAN+rVV10": 111.8, "r²SCAN": 105.0, "PBEsol": 104.9, "LDA": 112.9, "HSE06": 100.3}, {"member": "n = 16 (Ga32Lu16N48)", "r²SCAN+rVV10": 80.8, "r²SCAN": 71.0, "PBEsol": 74.7, "LDA": 83.5, "HSE06": 60.7}], "agreement": {"margin": 2.0, "all methods": {"on_each_member's_sign": {"agree": 4, "disagree": 0}, "on_each_pair's_order": {"agree": 6, "disagree": 0}}, "r²SCAN against r²SCAN+rVV10": {"on_each_member's_sign": {"agree": 4, "disagree": 0}, "on_each_pair's_order": {"agree": 6, "disagree": 0}, "mean_difference": -8.12, "mean_absolute_difference_as_percent_of_the_mean_size": 7.1, "mean_absolute_difference_in_changes_between_members_as_percent_of_their_mean_size": 4.6}, "PBEsol against r²SCAN+rVV10": {"on_each_member's_sign": {"agree": 4, "disagree": 0}, "on_each_pair's_order": {"agree": 6, "disagree": 0}, "mean_difference": -7.4, "mean_absolute_difference_as_percent_of_the_mean_size": 6.5, "mean_absolute_difference_in_changes_between_members_as_percent_of_their_mean_size": 4.6}, "LDA against r²SCAN+rVV10": {"on_each_member's_sign": {"agree": 4, "disagree": 0}, "on_each_pair's_order": {"agree": 6, "disagree": 0}, "mean_difference": 1.48, "mean_absolute_difference_as_percent_of_the_mean_size": 1.3, "mean_absolute_difference_in_changes_between_members_as_percent_of_their_mean_size": 2.8}, "HSE06 against r²SCAN+rVV10": {"on_each_member's_sign": {"agree": 4, "disagree": 0}, "on_each_pair's_order": {"agree": 6, "disagree": 0}, "mean_difference": -13.7, "mean_absolute_difference_as_percent_of_the_mean_size": 11.9, "mean_absolute_difference_in_changes_between_members_as_percent_of_their_mean_size": 13.4}}}, {"quantity": "the polarisation that reverses by the layered hexagonal structure, in μC/cm²", "methods_and_checks": ["DFT, from structures that the learned potential PET-MAD proposed. Each semilocal functional has its own relaxations, and any other method is a single point on those of r²SCAN+rVV10. A film is a bulk cell, strained from its own composition's stress-free wurtzite phase. The nearest checks against measurements follow, for r²SCAN+rVV10. The polarisation, against the remanent one of AlScN, AlBN, AlYN, AlGdN, GaScN and ZnMgO films: 7% off on 15 values (mark 10%); the changes are 37% off; 6 of 6 go the right way. This met our marks."], "members": [{"member": "n = 0 (Ga48N48)", "r²SCAN+rVV10": 147.3, "r²SCAN": 146.3, "PBEsol": 146.5, "LDA": 150.0}, {"member": "n = 4 (Ga44Lu4N48)", "r²SCAN+rVV10": 142.0, "r²SCAN": 141.1, "PBEsol": 141.6, "LDA": 144.8}, {"member": "n = 8 (Ga40Lu8N48)", "r²SCAN+rVV10": 136.9, "r²SCAN": 136.0, "PBEsol": 136.6, "LDA": 139.6}, {"member": "n = 16 (Ga32Lu16N48)", "r²SCAN+rVV10": 126.3, "r²SCAN": 125.7, "PBEsol": 126.3, "LDA": 129.0}], "agreement": {"margin": 0.3, "all methods": {"on_each_member's_sign": {"agree": 4, "disagree": 0}, "on_each_pair's_order": {"agree": 6, "disagree": 0}}, "r²SCAN against r²SCAN+rVV10": {"on_each_member's_sign": {"agree": 4, "disagree": 0}, "on_each_pair's_order": {"agree": 6, "disagree": 0}, "mean_difference": -0.85, "mean_absolute_difference_as_percent_of_the_mean_size": 0.6, "mean_absolute_difference_in_changes_between_members_as_percent_of_their_mean_size": 1.8}, "PBEsol against r²SCAN+rVV10": {"on_each_member's_sign": {"agree": 4, "disagree": 0}, "on_each_pair's_order": {"agree": 6, "disagree": 0}, "mean_difference": -0.375, "mean_absolute_difference_as_percent_of_the_mean_size": 0.3, "mean_absolute_difference_in_changes_between_members_as_percent_of_their_mean_size": 3.7}, "LDA against r²SCAN+rVV10": {"on_each_member's_sign": {"agree": 4, "disagree": 0}, "on_each_pair's_order": {"agree": 6, "disagree": 0}, "mean_difference": 2.72, "mean_absolute_difference_as_percent_of_the_mean_size": 2.0, "mean_absolute_difference_in_changes_between_members_as_percent_of_their_mean_size": 0.4}}}]}